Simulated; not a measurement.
{"formula": "KNa2PuO5", "space_group": "Immm", "property": "magnetic ordering temperature, exchange couplings and magnons", "method": {"name": "r²SCAN+U (U = 1 eV on Pu) fit to collinear orders' energies, with a classical Monte Carlo", "program": "The DFT code and UppASD 6.0.2", "known_error": "Our tests had too few crystals with such spins to give its error."}, "notes": ["The couplings are from the energies of collinear orders, with the relaxed crystal held. 16 runs were made, in cells of up to 36 atoms. The k-meshes have 24 to 45 points.", "The Curie–Weiss temperature is much rougher than an ordering temperature, and can have the wrong sign where couplings compete.", "With the same couplings, quantum spins S would have mean-field and Curie–Weiss temperatures (S + 1)/S times as large as these classical ones.", "With a U the couplings and magnons may still be too strong. Classical spins order too low, which can hide that in the temperature.", "The remaining notes are on the crystal's structure and ground state.", "With spin–orbit coupling a gap in r²SCAN+U is usually too narrow, so it needn't be nearer the real one than the gap without.", "r²SCAN+U can choose the wrong magnetic order, or give one to a crystal that really has none."], "caution": "Some of these results are doubtful; see the notes after them.", "values": {"neel_temperature_K": null}, "structure": {"cell": {"a": 4.306, "b": 5.911, "c": 10.807}, "sites": [["K", "2a", 0, 0, 0], ["Na", "4j", 0.5, 0, 0.2775], ["Pu", "2c", 0.5, 0.5, 0], ["O", "2d", 0.5, 0, 0.5], ["O", "8l", 0, 0.2262, 0.3728]], "relaxed_in": "r²SCAN+U (U = 1 eV on Pu)", "starting_structure": "a calculated one from the Alexandria database"}, "ground_state": {"method": "r²SCAN+U", "program": "dft", "energy_above_hull_meV_per_atom": 35, "magnetic_order": "antiferromagnetic"}, "notes_on_the_results": {"notes": ["Because of the f moments of Pu, none of the figures below is given as a value.", "They are fitted to E = −Σ J e·e over pairs of unit vectors, so a positive J favours parallel spins. There are 5 couplings, out to 8.6 Å, which take in those of longer bonds. Of the couplings, 1 is too small to tell from none, and taken as none. The fit misses the energies by 0.01 meV per spin, where those energies span 9.1 meV per spin. The spins are Pu 1.0 μB, by the orders' net moments. Spin–orbit coupling is left out, and the functional describes the f moments of Pu badly, so what follows may be far from the truth.", "The chief couplings in meV, each with the first atom's number of such neighbours and how their spins lie: Pu–Pu −4.42 (2 at 4.31 Å, opposed), −0.11 (2 at 5.91 Å, opposed), −0.01 (8 at 6.52 Å, half opposed), −0.04 (2 at 8.61 Å, parallel).", "All of one atom's couplings add up to: Pu +8.99 meV. In such a sum each counts as positive where it favours this order. In the model, parallel spins lie 9.1 meV per spin above this order, with the structure held.", "In the model this order is stable against every small turn, so no spiral, canting or other order lies lower.", "In a classical Monte Carlo (UppASD) it orders at 5.0 K, against 35 K in mean field. In one direction its order has next to no stiffness, since its layers or chains are hardly coupled or since couplings cancel, and a lone layer or chain of such spins never quite orders. So the Monte Carlo's figure is only an estimate: the temperature at which the order spreads across the finite sample that was simulated, or across one of its layers. Whether and where the real crystal orders would depend on its anisotropy and on quantum fluctuations, which are left out. The Curie–Weiss temperature is −36 K for these classical spins.", "Magnons, by UppASD's linear spin-wave theory without anisotropy: their band is 18 meV wide, and long waves travel at 12 km/s in the fastest direction. The long waves' speed in the slowest direction couldn't be settled.", "The remaining notes are on the crystal's structure and ground state.", "The ground state's moments on plutonium are the spins alone, without the orbital moments that spin–orbit coupling brings. The real moments on plutonium, and their order, may be quite different, or they may vanish."]}, "run_times": {"this_property": ["r²SCAN+U single point, 8 runs (18 atoms, spin-polarised): from 44 s (42 k-points) to 75 s (40 k-points) on 4 vCPUs (Intel Xeon), summing to 8.1 min.", "r²SCAN+U single point, 8 runs (36 atoms, spin-polarised): from 29 s (25 k-points) to 56 s (24 k-points) on 16 vCPUs (Intel Xeon), summing to 5.9 min.", "UppASD, classical Heisenberg Monte Carlo temperature scan with the model's ground state and spin waves (2 spins and 14 couplings per cell, supercells of some thousands of spins): 29 s on 16 vCPUs (AMD EPYC).", "Together these used 2.2 vCPU-hours."]}}